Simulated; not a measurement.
{"formula": "Zr2ZnAs", "space_group": "P2_1/m", "property": "relaxed structure and formation energy", "method": {"name": "r²SCAN", "program": "dft", "known_error": "On compounds other than oxides and halides in our tests, it missed measured formation enthalpies by 0.06 eV per atom and volumes by 1.6% on average. Its competing phases and elements may have used any of our builds. Put on one zero, their energies agreed within 0.13 meV per atom in nine of ten, but about one magnetic run in fifty ended in another state."}, "notes": ["A learned potential took the relaxation's first steps, and DFT finished it. No distortion of lower symmetry was looked for, except any that an order of spins or orbitals brings, so the crystal may be unstable against one.", "The hull is built from a list of measured and predicted phases of these elements, in the same method. Most of those were relaxed by a learned potential and then loosely by DFT, which in a few left the potential's cell as it was.", "In our tests the cohesive energies of 22 transition metals missed by 0.4 eV per atom on average, and a compound carries its elements' errors in proportion.", "The states at the Fermi level are averaged over about 0.1 eV.", "A label such as Zr1 counts that element's sites, in the structure's order.", "Our list of phases has no other structure of this formula, so none was compared."], "values": {"formation_energy_eV_per_atom": -0.852, "energy_above_hull_meV_per_atom": 39, "cohesive_energy_eV_per_atom": 4.78, "band_gap_eV": 0.0, "states_at_fermi_level_per_eV_per_atom": 0.44, "unenhanced_sommerfeld_coefficient_mJ_per_K2_per_mol_of_atoms": 1.03, "density_g_per_cm3": 7.22, "volume_Å3_per_atom": 18.57, "magnetic_order": "none", "dimensions_of_bonding": 3, "is_polar": false, "nearest_neighbours_Å": {"Zn–As": 2.55, "Zr–Zn": 2.73, "Zr–As": 2.76}, "neighbours": {"Zr1": "4 As (2 at 2.76, 1 at 2.79 and 1 at 2.98 Å), 3 Zn (2 at 2.79 and 1 at 3.04 Å) and 9 Zr at 3.39 to 3.81 Å", "Zr2": "4 Zn (1 at 2.73, 2 at 2.79 and 1 at 3.00 Å), 3 As (2 at 2.77 and 1 at 2.99 Å) and 9 Zr at 3.44 to 3.81 Å", "Zn": "2 As at 2.55 Å and 7 Zr at 2.73 to 3.04 Å", "As": "2 Zn at 2.55 Å and 7 Zr at 2.76 to 2.99 Å"}, "shortest_distances_of_other_pairs_Å": {"Zn–Zn": 3.81}, "lowest_mixture_of_other_formulas": [{"formula": "Zr3As2", "space_group": "Pnma", "share_of_atoms": 0.625, "formation_energy_eV_per_atom": -1.201, "structure_is_from": "the Materials Project"}, {"formula": "ZrZn2", "space_group": "Fd-3m", "share_of_atoms": 0.375, "formation_energy_eV_per_atom": -0.374, "structure_is_from": "the Materials Project"}], "energy_above_that_mixture_meV_per_atom": 39}, "structure": {"cell": {"a": 5.405, "b": 3.806, "c": 7.711, "beta": 110.53}, "sites": [["Zr", "2e", 0.2093, 0.25, 0.4321], ["Zr", "2e", 0.2172, 0.25, 0.9246], ["Zn", "2e", 0.6788, 0.25, 0.7939], ["As", "2e", 0.6572, 0.25, 0.2917]], "relaxed_in": "r²SCAN", "before_relaxation": {"source": "a calculated one from the Alexandria database", "space_group": "P2_1/m", "cell": {"a": 5.436, "b": 3.846, "c": 7.707, "beta": 110.5}, "sites": [["Zr", "2e", 0.2077, 0.25, 0.4322], ["Zr", "2e", 0.2189, 0.25, 0.9235], ["Zn", "2e", 0.6823, 0.25, 0.7947], ["As", "2e", 0.6561, 0.25, 0.2918]]}}, "notes_on_the_results": {"notes": ["Through its 4 As, Zr1 shares edges with 5 Zr, and corners with 14 Zr (Zr–As–Zr 77 to 153°). Through its 3 As, Zr2 shares edges with 3 Zr, and corners with 12 Zr (Zr–As–Zr 77 to 153°). That count leaves out Zn.", "The formation energy is relative to ω-Zr (lower in r²SCAN than its usual form), hcp Zn and black As (not its usual form).", "The relaxed crystal is itself among the listed phases, one from Alexandria.", "No lower state came from starting with parallel spins."]}, "run_times": {"relaxation_and_ground_state": ["The learned potential PET-MAD, first guess at the structure, which DFT may not use (8 atoms): 11 s on 4 vCPUs (AMD EPYC).", "r²SCAN single point, 5 runs (8 atoms): from 6 s (240 k-points, light settings) to 24 s (240 k-points, spin-polarised, light settings) on 4 vCPUs, summing to 68 s.", "r²SCAN relaxation (8 atoms, 240 k-points, 6 steps): 13 s on 16 vCPUs (Intel Xeon).", "r²SCAN single point with band energies (8 atoms, 288 k-points, bands at 416 k-points): 22 s on 4 vCPUs (Intel Xeon 6975P-C).", "Together these used 10 vCPU-minutes."]}}